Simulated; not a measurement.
{"formula": "Gd2Ge2O7", "space_group": "P-1", "property": "Bader charges", "method": {"name": "r²SCAN, with Bader's analysis of the density", "program": "our DFT code", "known_error": "In our tests on over 100 crystals, our DFT code's and VASP's mean charges of an element differed by 0.01 e in the median, and by about 0.3 e at most, in perchlorates, where our DFT code's match a calculation with all the electrons."}, "notes": ["Sites are numbered by element in the order of the structure's list, and are given only where an element's atoms differ by 0.05 e or more.", "A Bader charge is not an oxidation state: in a salt it's usually smaller, and in an alloy it also counts how the atoms share the space.", "Our own script averages the atoms' charges, and gives any maximum of the density on a bond between two like atoms of a non-metal or metalloid to those atoms.", "The remaining notes are on the crystal's structure and ground state.", "The gap in r²SCAN is typically 20 to 30% too narrow, by our tests.", "r²SCAN can choose the wrong magnetic order, or give one to a crystal that really has none."], "caution": "The crystal's structure or ground state is in some doubt; see the notes after the results.", "structure": {"cell": {"a": 6.842, "b": 6.842, "c": 12.448, "alpha": 96.01, "beta": 90.9, "gamma": 91.59}, "sites": [["Gd", "2i", 0.0438, 0.3341, 0.1146], ["Gd", "2i", 0.1157, 0.1093, 0.3614], ["Gd", "2i", 0.3141, 0.8349, 0.1131], ["Gd", "2i", 0.3872, 0.1801, 0.633], ["Ge", "2i", 0.1298, 0.6353, 0.3791], ["Ge", "2i", 0.1638, 0.1403, 0.8844], ["Ge", "2i", 0.3804, 0.7042, 0.5962], ["Ge", "2i", 0.4904, 0.6559, 0.827], ["O", "2i", 0.0001, 0.6664, 0.0808], ["O", "2i", 0.0057, 0.0242, 0.1865], ["O", "2i", 0.0534, 0.2094, 0.5687], ["O", "2i", 0.0563, 0.4176, 0.3045], ["O", "2i", 0.2202, 0.8898, 0.63], ["O", "2i", 0.2353, 0.0902, 0.0129], ["O", "2i", 0.277, 0.8011, 0.3131], ["O", "2i", 0.2961, 0.71, 0.9114], ["O", "2i", 0.2875, 0.5556, 0.4808], ["O", "2i", 0.3411, 0.4976, 0.1231], ["O", "2i", 0.3671, 0.2029, 0.8139], ["O", "2i", 0.4046, 0.5344, 0.6928], ["O", "2i", 0.3832, 0.1445, 0.2208], ["O", "2i", 0.4211, 0.1588, 0.4475]], "relaxed_in": "r²SCAN", "starting_structure": "a calculated one from the Open Quantum Materials Database"}, "values": {"mean_charges_e": {"Gd": 2.25, "Ge": 2.45, "O": -1.34}, "charges_of_unlike_sites_e": {"O1": -1.37, "O2": -1.35, "O3": -1.36, "O4": -1.33, "O5": -1.33, "O6": -1.35, "O7": -1.36, "O8": -1.34, "O9": -1.33, "O10": -1.32, "O11": -1.34, "O12": -1.31, "O13": -1.35, "O14": -1.35}, "mean_basin_volumes_Å3": {"Gd": 14.4, "Ge": 7.8, "O": 14.3}}, "ground_state": {"method": "r²SCAN", "program": "our DFT code", "energy_above_hull_meV_per_atom": 11, "magnetic_order": "ferrimagnetic", "kind_of_order_is_decided_in_this_method": false}, "notes_on_the_results": {"notes": ["The remaining notes are on the crystal's structure and ground state.", "The crystal lies 11 meV per atom above another structure of this formula, one from OQMD in space group P4_12_12.", "The magnetic order is undecided, since the lowest states are too close to rank with confidence. Its opposed Gd moments are equal, as in an antiferromagnet, and it counts as ferrimagnetic only because no symmetry relates their sites."]}, "run_times": {"this_property": ["Our DFT code, r²SCAN single point with Bader charges (44 atoms, 72 k-points, spin-polarised): 5.5 min on 16 vCPUs (Intel Xeon)."]}}